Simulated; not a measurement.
{"material": "Y₅Si₃ on InP(001)", "family": "metallic compounds on III–V and II–VI semiconductors", "design": {"semiconductor": "InP", "face": "(001)", "contact": "Y5Si3"}, "name": "Y₅Si₃ on InP(001)", "semiconductor": "InP", "semiconductor_face": "(001)", "contact": "Y5Si3", "contact_structure": "Mn₅Si₃ type", "contact_space_group": "P6_3/mcm", "spin": "none, so any magnetic order is left out", "terminating_element": null, "segregated_element": null, "method": "Periodic cells of alternating semiconductor and contact, each with two interfaces and its own orientation of the contact, which takes the strain. The learned potential PET-MAD chose each cell's endings and arrangement. Our DFT code then relaxed all but the semiconductor's middle in r²SCAN (PAW, 480 eV). A barrier joins r²SCAN's Fermi level to the bulk's HSE06 band edges through the electrostatic potential in that middle, with spin–orbit coupling in the valence edge. It and the interface energy are means of the cell's two interfaces. The interface energy is against the bulk semiconductor and the strained contact, whose strain energy is the learned potential's, at the chemical potentials given, which are in the middle of any range that is left free, and against the pure element for any added atoms. That with no reservoir has each cell at the potentials that favour it least, of those that the two crystals allow. A relaxation has settled once its forces are under 0.12 eV/Å and the next step promises under 0.03 eV, or once they are under 0.35 eV/Å and two steps have gained under 0.03 eV.", "check_against_measurements": {"summary": "This method failed its comparison with measurements on such contacts. Against 47 published barriers of cleanly laid contacts on III–V crystals, nearly all pure metals and two on an antimony-covered face, it was 0.30 eV off (root mean square), and 0.19 eV too low on average. The difference between two contacts on one crystal was 0.22 eV off, which is worse than the 0.17 eV of predicting none, though the difference between two semiconductors under one metal did beat that. These compounds, the ordered alloys and interface energies are unchecked. So these values are this method's, and aren't known to be a real contact's.", "properties": {}}, "notes": ["every interface is clean and at 0 K; the search lets the outer 3 to 4 Å of each crystal mix, which for a reactive metal can take up most or all of the contact, as that may be only 11 Å thick", "the search is short and can miss the lowest arrangement, and the barriers have no image lowering or band bending", "the k-mesh is shifted to leave out the zone's centre, so states at a band's very edge aren't sampled; a negative barrier means that the Fermi level lies in the band, and its size is rough", "VASP supplied the band edges' small steps from the k-mesh to the true extrema, and the spin–orbit shift"], "caution": "Some of these results are doubtful; see the notes after them.", "electron_barrier_eV": -0.02, "hole_barrier_eV": 1.36, "hse06_band_gap_eV": 1.34, "interface_energy_J_per_m2": -1.11, "interface_energy_with_no_reservoir_J_per_m2": -0.22, "values_are": "means over the cells", "cells_without_a_result": 0, "barrier_standard_error_eV": 0.15, "barrier_standard_error_is": "from the difference between a cell's two interfaces", "chemical_potentials_against_the_elements_eV": {"In": -0.38, "P": -0.38, "Y": -0.65, "Si": -1.08}, "cells": [{"contact_face": "(10-10)", "contact_strains_percent": [-1.3, -2.1], "area_angstrom2": 104.6, "formula": "In48P54Si25Y56", "electron_barrier_eV": -0.02, "hole_barrier_eV": 1.36, "interface_energy_J_per_m2": -1.11, "rough_electron_barriers_at_the_semiconductors_upper_and_lower_faces_from_the_field_in_its_middle_eV": [-0.17, 0.13], "k_mesh": [4, 2, 1], "largest_force_eV_per_angstrom": 0.056, "relaxation_settled": true, "thickest_mixed_layer_angstrom": 2.8, "contact_atoms": 81, "contact_atoms_over_3.6_angstrom_from_the_semiconductors": 52, "structure_from_the_learned_potential": {"lattice_angstrom": [[8.349, 0.0, 0.0], [0.0, 12.523, 0.0], [-0.968, 5.807, 43.904]], "species": ["Si", "Y", "Y", "Y", "Y", "Si", "Si", "Si", "Y", "Y", "Y", "Y", "Y", "P", "P", "P", "Y", "P", "Y", "P", "P", "In", "In", "In", "Y", "Y", "Y", "In", "In", "In", "P", "P", "P", "P", "P", "P", "In", "In", "In", "In", "In", "In", "P", "P", "P", "P", "P", "P", "In", "In", "In", "In", "In", "In", "P", "P", "P", "P", "P", "P", "In", "In", "In", "In", "In", "In", "P", "P", "P", "P", "P", "P", "In", "In", "In", "In", "In", "In", "P", "P", "P", "P", "P", "P", "In", "In", "In", "In", "In", "In", "P", "P", "P", "P", "P", "P", "In", "In", "In", "In", "In", "In", "P", "P", "P", "P", "P", "P", "In", "In", "In", "In", "In", "In", "Y", "Y", "P", "P", "Y", "P", "Y", "Y", "Si", "Y", "P", "P", "P", "Y", "Y", "Y", "Y", "Y", "Y", "Y", "Y", "Si", "Si", "Si", "Si", "Si", "Si", "Si", "Si", "Y", "Y", "Y", "Y", "Y", "Y", "Y", "Y", "Si", "Si", "Si", "Si", "Y", "Y", "Y", "Y", "Y", "Y", "Y", "Y", "Y", "Y", "Y", "Y", "Si", "Si", "Si", "Si", "Si", "Si", "Si", "Si", "Y", "Y", "Y", "Y", "Y", "Y", "Y", "Y"], "cartesian_positions_angstrom": [[4.374, 9.927, -16.212], [7.43, 9.874, -16.209], [3.236, 6.839, -16.221], [7.36, 3.71, -16.156], [3.187, 0.501, -16.153], [6.231, 6.743, -16.166], [6.22, 0.534, -16.075], [4.339, 3.7, -16.012], [0.187, 0.409, -14.278], [2.063, 3.912, -14.195], [0.032, 7.029, -14.203], [2.403, 9.737, -13.962], [5.423, 11.208, -13.733], [2.671, 6.7, -13.621], [8.026, 9.996, -13.544], [7.64, 3.661, -13.506], [5.232, 2.115, -13.521], [2.97, 0.164, -13.458], [5.296, 5.652, -13.374], [4.276, 9.42, -11.855], [7.704, 6.683, -11.586], [7.2, 0.412, -11.543], [1.677, 1.173, -11.362], [3.295, 3.581, -11.27], [6.906, 9.463, -10.907], [2.301, 6.803, -10.903], [8.213, 3.974, -10.84], [5.489, 6.231, -10.155], [5.469, 2.069, -10.139], [2.681, 10.346, -10.144], [2.078, 4.609, -9.091], [6.361, 12.122, -9.102], [2.191, 0.033, -9.058], [6.304, 4.114, -8.764], [1.961, 8.386, -8.743], [6.093, 8.254, -8.652], [4.274, 12.536, -7.514], [4.062, 4.22, -7.397], [4.043, 8.402, -7.238], [0.028, 12.452, -7.544], [0.095, 4.145, -7.338], [-0.133, 8.334, -7.29], [4.175, 2.088, -5.981], [4.154, 6.263, -5.87], [4.169, 10.53, -5.891], [0.034, 1.999, -5.975], [0.015, 6.227, -5.882], [-0.004, 10.461, -5.902], [6.262, 10.436, -4.428], [6.262, 2.087, -4.428], [6.262, 6.262, -4.428], [2.087, 10.436, -4.428], [2.087, 2.087, -4.428], [2.087, 6.262, -4.428], [6.262, 0.0, -2.952], [6.262, 4.174, -2.952], [6.262, 8.349, -2.952], [2.087, 0.0, -2.952], [2.087, 4.174, -2.952], [2.087, 8.349, -2.952], [0.0, 8.349, -1.476], [0.0, 12.524, -1.476], [0.0, 4.174, -1.476], [4.174, 8.349, -1.476], [4.174, 12.524, -1.476], [4.174, 4.174, -1.476], [0.0, 10.436, 0.0], [0.0, 2.087, 0.0], [0.0, 6.262, 0.0], [4.174, 10.436, 0.0], [4.174, 2.087, 0.0], [4.174, 6.262, 0.0], [2.087, 6.262, 1.476], [2.087, 10.436, 1.476], [2.087, 2.087, 1.476], [6.262, 6.262, 1.476], [6.262, 10.436, 1.476], [6.262, 2.087, 1.476], [2.087, 8.349, 2.952], [2.087, 0.0, 2.952], [2.087, 4.174, 2.952], [6.262, 8.349, 2.952], [6.262, 0.0, 2.952], [6.262, 4.174, 2.952], [4.174, 4.174, 4.428], [4.174, 8.349, 4.428], [4.174, 12.524, 4.428], [0.0, 4.174, 4.428], [0.0, 8.349, 4.428], [0.0, 0.0, 4.428], [4.22, 6.257, 5.892], [4.142, 10.467, 5.944], [4.238, 2.059, 5.945], [-0.034, 6.269, 5.882], [-0.057, 10.464, 5.944], [0.01, 2.051, 5.928], [6.314, 2.063, 7.464], [6.269, 6.216, 7.425], [6.208, 10.455, 7.446], [2.127, 1.953, 7.345], [2.092, 6.289, 7.253], [2.036, 10.568, 7.39], [1.996, 4.132, 8.654], [2.119, 8.415, 8.745], [6.362, 4.134, 8.965], [6.193, 8.355, 8.904], [6.224, -0.01, 8.982], [2.245, 0.008, 9.292], [8.338, 7.571, 9.989], [4.137, 4.79, 10.04], [4.223, 7.642, 10.398], [8.25, 0.066, 10.454], [8.413, 4.888, 10.429], [4.605, 0.82, 10.841], [2.08, 2.655, 10.952], [2.111, 9.755, 11.16], [0.081, 11.012, 12.489], [8.23, 1.8, 12.469], [6.007, 3.545, 12.403], [0.573, 7.817, 12.569], [2.633, 5.968, 12.638], [6.33, 9.23, 12.709], [4.982, 11.937, 13.147], [2.207, 0.131, 13.166], [5.303, 6.336, 13.312], [3.651, 10.019, 13.393], [3.394, 3.15, 13.37], [7.411, 0.041, 14.653], [7.587, 6.431, 14.67], [1.217, 9.534, 14.716], [1.102, 3.131, 14.738], [4.34, 7.907, 15.445], [4.346, 1.617, 15.499], [4.371, 4.758, 15.545], [4.378, 11.044, 15.812], [6.902, 9.422, 15.795], [6.83, 3.172, 15.806], [1.857, 6.323, 15.792], [1.736, 0.103, 15.925], [5.986, 6.38, 17.476], [5.988, 0.162, 17.528], [2.676, 9.417, 17.522], [2.673, 3.176, 17.487], [0.193, 7.885, 17.866], [0.127, 1.654, 17.918], [0.115, 11.021, 17.869], [0.141, 4.772, 17.792], [3.314, 6.329, 18.567], [3.285, 0.108, 18.63], [5.356, 9.393, 18.613], [5.336, 3.196, 18.581], [1.054, 6.312, 20.356], [1.03, 0.053, 20.377], [7.609, 9.461, 20.37], [7.599, 3.245, 20.364], [6.38, 6.319, 20.368], [6.36, 0.051, 20.383], [2.283, 9.457, 20.39], [2.272, 3.23, 20.37], [3.298, 6.34, 22.183], [3.297, 0.077, 22.173], [5.353, 9.448, 22.196], [5.344, 3.218, 22.17], [0.163, 11.02, 22.855], [0.155, 4.775, 22.856], [0.149, 7.894, 22.838], [0.137, 1.64, 22.815], [5.958, 6.342, 23.266], [5.966, 0.055, 23.257], [2.687, 9.434, 23.285], [2.683, 3.205, 23.26], [1.781, 6.352, 24.881], [1.78, 0.09, 24.838], [6.876, 9.464, 24.874], [6.873, 3.208, 24.848], [4.329, 7.903, 25.344], [4.344, 1.635, 25.244], [4.304, 11.023, 25.272], [4.321, 4.772, 25.298], [7.464, 6.341, 25.963], [7.469, 0.041, 25.943], [1.173, 9.435, 26.006], [1.175, 3.199, 25.96]]}, "structure_relaxed_in_r2scan": {"lattice_angstrom": [[8.349, 0.0, 0.0], [0.0, 12.523, 0.0], [-0.997, 5.83, 43.878]], "species": ["Si", "Y", "Y", "Y", "Y", "Si", "Si", "Si", "Y", "Y", "Y", "Y", "Y", "P", "P", "P", "Y", "P", "Y", "P", "P", "In", "In", "In", "Y", "Y", "Y", "In", "In", "In", "P", "P", "P", "P", "P", "P", "In", "In", "In", "In", "In", "In", "P", "P", "P", "P", "P", "P", "In", "In", "In", "In", "In", "In", "P", "P", "P", "P", "P", "P", "In", "In", "In", "In", "In", "In", "P", "P", "P", "P", "P", "P", "In", "In", "In", "In", "In", "In", "P", "P", "P", "P", "P", "P", "In", "In", "In", "In", "In", "In", "P", "P", "P", "P", "P", "P", "In", "In", "In", "In", "In", "In", "P", "P", "P", "P", "P", "P", "In", "In", "In", "In", "In", "In", "Y", "Y", "P", "P", "Y", "P", "Y", "Y", "Si", "Y", "P", "P", "P", "Y", "Y", "Y", "Y", "Y", "Y", "Y", "Y", "Si", "Si", "Si", "Si", "Si", "Si", "Si", "Si", "Y", "Y", "Y", "Y", "Y", "Y", "Y", "Y", "Si", "Si", "Si", "Si", "Y", "Y", "Y", "Y", "Y", "Y", "Y", "Y", "Y", "Y", "Y", "Y", "Si", "Si", "Si", "Si", "Si", "Si", "Si", "Si", "Y", "Y", "Y", "Y", "Y", "Y", "Y", "Y"], "cartesian_positions_angstrom": [[4.404, 9.88, -16.208], [7.441, 9.814, -16.145], [3.269, 6.8, -16.188], [7.38, 3.683, -16.14], [3.187, 0.453, -16.127], [6.23, 6.697, -16.172], [6.227, 0.479, -16.055], [4.382, 3.722, -16.026], [0.188, 0.319, -14.248], [2.078, 3.795, -14.224], [0.068, 6.87, -14.24], [2.316, 9.704, -14.095], [5.359, 11.2, -13.75], [2.703, 6.668, -13.6], [7.967, 9.943, -13.487], [7.654, 3.719, -13.504], [5.281, 2.109, -13.584], [2.953, 0.255, -13.437], [5.321, 5.61, -13.349], [4.151, 9.447, -11.872], [7.692, 6.728, -11.587], [7.178, 0.416, -11.512], [1.649, 1.196, -11.327], [3.244, 3.62, -11.314], [6.776, 9.541, -10.914], [2.293, 6.81, -10.912], [8.242, 4.009, -10.837], [5.506, 6.21, -10.14], [5.447, 2.134, -10.222], [2.795, 10.423, -10.013], [2.082, 4.605, -9.05], [6.35, 12.081, -9.106], [2.181, 0.1, -9.009], [6.305, 4.081, -8.76], [1.971, 8.42, -8.748], [6.096, 8.218, -8.651], [4.3, 12.585, -7.52], [4.072, 4.231, -7.405], [4.048, 8.418, -7.241], [0.023, 12.428, -7.544], [0.104, 4.141, -7.336], [-0.123, 8.325, -7.31], [4.177, 2.112, -5.954], [4.154, 6.273, -5.864], [4.17, 10.561, -5.89], [0.026, 1.991, -5.961], [0.012, 6.224, -5.87], [-0.004, 10.447, -5.892], [6.262, 10.436, -4.428], [6.262, 2.087, -4.428], [6.262, 6.262, -4.428], [2.087, 10.436, -4.428], [2.087, 2.087, -4.428], [2.087, 6.262, -4.428], [6.262, 0.0, -2.952], [6.262, 4.174, -2.952], [6.262, 8.349, -2.952], [2.087, 0.0, -2.952], [2.087, 4.174, -2.952], [2.087, 8.349, -2.952], [0.0, 8.349, -1.476], [0.0, 12.524, -1.476], [0.0, 4.174, -1.476], [4.174, 8.349, -1.476], [4.174, 12.524, -1.476], [4.174, 4.174, -1.476], [0.0, 10.436, 0.0], [0.0, 2.087, 0.0], [0.0, 6.262, 0.0], [4.174, 10.436, 0.0], [4.174, 2.087, 0.0], [4.174, 6.262, 0.0], [2.087, 6.262, 1.476], [2.087, 10.436, 1.476], [2.087, 2.087, 1.476], [6.262, 6.262, 1.476], [6.262, 10.436, 1.476], [6.262, 2.087, 1.476], [2.087, 8.349, 2.952], [2.087, 0.0, 2.952], [2.087, 4.174, 2.952], [6.262, 8.349, 2.952], [6.262, 0.0, 2.952], [6.262, 4.174, 2.952], [4.174, 4.174, 4.428], [4.174, 8.349, 4.428], [4.174, 12.524, 4.428], [0.0, 4.174, 4.428], [0.0, 8.349, 4.428], [0.0, 0.0, 4.428], [4.236, 6.265, 5.876], [4.142, 10.466, 5.94], [4.226, 2.066, 5.935], [0.021, 6.271, 5.866], [-0.059, 10.465, 5.939], [-0.009, 2.062, 5.919], [6.297, 2.093, 7.48], [6.312, 6.271, 7.375], [6.209, 10.463, 7.459], [2.106, 1.98, 7.346], [2.129, 6.308, 7.275], [2.031, 10.58, 7.405], [2.059, 4.165, 8.659], [2.115, 8.42, 8.751], [6.372, 4.215, 8.904], [6.197, 8.354, 8.897], [6.196, 0.014, 8.997], [2.166, 0.04, 9.245], [8.347, 7.574, 9.987], [4.195, 4.748, 10.096], [4.229, 7.617, 10.376], [8.204, 0.078, 10.51], [8.433, 4.89, 10.407], [4.519, 0.715, 10.829], [2.076, 2.65, 10.919], [2.174, 9.732, 11.182], [0.139, 10.97, 12.471], [8.24, 1.823, 12.496], [6.001, 3.514, 12.558], [0.559, 7.764, 12.558], [2.634, 5.917, 12.647], [6.32, 9.231, 12.737], [4.963, 11.909, 13.184], [2.218, 0.161, 13.174], [5.296, 6.318, 13.322], [3.669, 9.942, 13.462], [3.371, 3.105, 13.411], [7.413, 0.015, 14.61], [7.571, 6.416, 14.702], [1.192, 9.498, 14.708], [1.095, 3.112, 14.773], [4.334, 7.891, 15.476], [4.354, 1.595, 15.529], [4.332, 4.747, 15.562], [4.352, 11.018, 15.846], [6.896, 9.408, 15.818], [6.817, 3.18, 15.777], [1.834, 6.321, 15.783], [1.713, 0.089, 15.938], [5.977, 6.346, 17.488], [5.978, 0.125, 17.528], [2.662, 9.397, 17.522], [2.658, 3.155, 17.499], [0.185, 7.865, 17.886], [0.088, 1.641, 17.928], [0.119, 11.01, 17.872], [0.141, 4.757, 17.813], [3.289, 6.316, 18.556], [3.259, 0.117, 18.625], [5.367, 9.383, 18.61], [5.347, 3.2, 18.566], [1.027, 6.282, 20.367], [1.005, 0.038, 20.388], [7.617, 9.459, 20.378], [7.608, 3.25, 20.373], [6.362, 6.304, 20.372], [6.336, 0.026, 20.377], [2.289, 9.466, 20.382], [2.274, 3.224, 20.374], [3.296, 6.339, 22.177], [3.29, 0.069, 22.175], [5.343, 9.43, 22.191], [5.335, 3.204, 22.164], [0.153, 11.01, 22.858], [0.142, 4.768, 22.872], [0.147, 7.884, 22.81], [0.126, 1.631, 22.794], [5.948, 6.347, 23.273], [5.957, 0.047, 23.258], [2.68, 9.414, 23.277], [2.678, 3.198, 23.26], [1.775, 6.347, 24.887], [1.774, 0.083, 24.836], [6.865, 9.439, 24.873], [6.859, 3.19, 24.854], [4.317, 7.888, 25.38], [4.334, 1.627, 25.255], [4.292, 11.0, 25.246], [4.328, 4.774, 25.278], [7.463, 6.349, 25.967], [7.465, 0.038, 25.946], [1.168, 9.44, 25.986], [1.165, 3.193, 25.955]]}}], "notes_on_the_results": {"notes": ["in cell 1 the two interfaces together are rich in the semiconductor's anions, as the search could choose among a face's endings and add atoms; a real contact with fewer to draw on could have another barrier", "at electron barriers under 0.09 eV the Fermi level is inside r²SCAN's own conduction band, whose electrons may hold the barrier up", "in its cell the two crystals have mixed, so the interface isn't abrupt: the barrier there is that of the mixed layer found, and not of the contact's own crystal and face, and the interface energy includes the heat of that reaction, as far as this thin cell and short search let it go", "the search could add or remove atoms at the chemical potentials given, as if from a reservoir, and the interface energy includes what that gained; had the two crystals been their only source, with pure elements left over, the same cells would give −0.22 J/m², or less if those elements reacted in turn"]}, "run_times": ["structure search with the learned potential PET-MAD (183 atoms): 1,005 s on 16 vCPUs (AMD EPYC).", "r²SCAN relaxation in our DFT code (183 atoms): 310 s on 16 vCPUs (Intel Xeon).", "r²SCAN single point in our DFT code (183 atoms): 155 s on 60 vCPUs (AMD EPYC)."]}